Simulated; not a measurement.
{"formula": "Ce3Pu2O9", "space_group": "I-4m2", "property": "relaxed structure and formation energy", "method": {"name": "r²SCAN", "program": "dft", "known_error": "On compounds of Pa to Cm in our tests, with or without rVV10, it missed over 50 measured formation enthalpies by 0.07 to 0.08 eV per atom and 147 volumes by 2.2% on average."}, "notes": ["A learned potential took the relaxation's first steps, and DFT finished it. No distortion of lower symmetry was looked for, except any that an order of spins or orbitals brings, so the crystal may be unstable against one.", "The values with spin–orbit coupling rest on a further run, with no atom moved and the spins started along c. All the others leave it out. With Pa to Cm we haven't tested the coupling's effect on the formation energy against measurement, and it can differ much between functionals and between programs.", "The hull is built from a list of measured and predicted phases of these elements, in the same method. Most of those were relaxed by a learned potential and then loosely by DFT, which in a few left the potential's cell as it was.", "In our tests the cohesive energies of Th to Cm missed by up to 1 eV per atom.", "The density takes Pu's mass number as 244.", "The states at the Fermi level are averaged over about 0.1 eV.", "A label such as Ce1 counts that element's sites, in the structure's order.", "The formation energy is relative to fcc Ce, distorted δ-Pu (not its usual form, antiferromagnetic in r²SCAN, unlike the real metal) and O₂ molecules.", "r²SCAN leaves the 4f electron of trivalent Ce at the Fermi level, which can make an insulator a metal. A partly filled 4f shell has several states in r²SCAN, and a calculation can end in one that is up to 0.1 eV per atom above the lowest.", "A partly filled 5f shell has several states in r²SCAN, and a calculation can end in one that is up to 0.1 eV per atom above the lowest, with another gap and another ranking of the magnetic orders.", "The moments on plutonium are the spins alone, without the orbital moment, which opposes the spin and is usually as large or larger. The real moments on plutonium, and their order, may be quite different, or they may vanish.", "Plutonium has no stable isotope, so this crystal is radioactive.", "r²SCAN can give a metal moments that are too large, or that the real one lacks, and can choose the wrong order."], "caution": "Some of these results are doubtful; see the notes after them.", "values": {"formation_energy_eV_per_atom": -3.615, "energy_above_hull_meV_per_atom": 62, "cohesive_energy_eV_per_atom": 6.75, "band_gap_eV": 0.0, "states_at_fermi_level_per_eV_per_atom": 0.89, "unenhanced_sommerfeld_coefficient_mJ_per_K2_per_mol_of_atoms": 2.09, "density_g_per_cm3": 8.56, "volume_Å3_per_atom": 14.58, "magnetic_order": "ferromagnetic", "kind_of_order_is_decided_in_this_method": true, "net_moment_μB_per_formula_unit": 10.0, "formation_energy_with_spin_orbit_eV_per_atom": -3.627, "band_gap_with_spin_orbit_eV": 0.0, "states_at_fermi_level_with_spin_orbit_per_eV_per_atom": 1.04, "dimensions_of_bonding": 3, "is_polar": false, "nearest_neighbours_Å": {"Pu–O": 2.2, "Ce–O": 2.29}, "neighbours": {"Ce1 and Ce2": "8 O at 2.29 to 2.52 Å [CeO₈ cube]", "Pu": "6 O (2 at 2.20, 2 at 2.33 and 2 at 2.43 Å)", "O1": "4 Pu at 2.43 Å", "O2 and O4": "4 Ce at 2.29 to 2.42 Å", "O3 and O5": "2 Pu at 2.20 to 2.33 Å and 2 Ce at 2.36 to 2.52 Å"}, "shortest_distances_of_other_pairs_Å": {"Ce–Pu": 3.81, "Ce–Ce": 3.83, "Pu–Pu": 3.87}, "lowest_mixture_of_other_formulas": [{"formula": "Ce6PuO12", "space_group": "R-3", "share_of_atoms": 0.679, "formation_energy_eV_per_atom": -3.721, "structure_is_from": "Alexandria"}, {"formula": "PuO2", "space_group": "Fm-3m", "share_of_atoms": 0.321, "formation_energy_eV_per_atom": -3.581, "structure_is_from": "the Materials Project"}], "energy_above_that_mixture_meV_per_atom": 62}, "structure": {"cell": {"a": 3.875, "c": 27.201}, "sites": [["Ce", "2a", 0, 0, 0], ["Ce", "4e", 0, 0, 0.4015], ["Pu", "4e", 0, 0, 0.1958], ["O", "2c", 0, 0.5, 0.25], ["O", "4f", 0, 0.5, 0.0478], ["O", "4f", 0, 0.5, 0.148], ["O", "4f", 0, 0.5, 0.5534], ["O", "4f", 0, 0.5, 0.6576]], "relaxed_in": "r²SCAN", "before_relaxation": {"source": "a calculated one from the Alexandria database", "space_group": "I-4m2", "cell": {"a": 3.879, "c": 27.186}, "sites": [["Ce", "2a", 0, 0, 0], ["Ce", "4e", 0, 0, 0.4008], ["Pu", "4e", 0, 0, 0.1964], ["O", "2c", 0, 0.5, 0.25], ["O", "4f", 0, 0.5, 0.0476], ["O", "4f", 0, 0.5, 0.1487], ["O", "4f", 0, 0.5, 0.554], ["O", "4f", 0, 0.5, 0.6594]]}}, "notes_on_the_results": {"notes": ["Through its 8 O, Ce1 shares edges with 12 Ce. Through its 8 O, Ce2 shares edges with 8 Ce and 4 Pu. Through its 6 O, Pu shares edges with 4 Ce and 2 Pu, and corners with 6 Pu (Pu–O–Pu 112 to 124°).", "Another structure of this formula, one built by analogy in space group Cm, lies 41 meV per atom below the crystal. That structure has a formation energy of −3.655 eV per atom and 14.7 Å³ per atom, and is listed with 14 atoms in its primitive cell. On its own mesh of k-points, that structure's gap is zero in r²SCAN (a full calculation may find another magnetic order, and a gap that differs by about 1 eV).", "r²SCAN puts the filled 5f levels of plutonium too high and the empty ones too low, which can close a gap, and then makes its magnetic order unreliable. Such salts are usually insulators, so the real crystal may well have a gap.", "Spin–orbit coupling's change in the states at the Fermi level is so large that it may come from a sharp peak in the density of states, and is then unreliable."]}, "run_times": {"relaxation_and_ground_state": ["The learned potential PET-OMat, first guess at the structure, which DFT may not use (14 atoms): 6 s on 4 vCPUs (AMD EPYC).", "r²SCAN single point, 4 runs (14 atoms, spin-polarised): from 2.7 min to 11 min (both of those: 144 k-points, light settings) on 4 vCPUs (Intel Xeon), summing to 20 min.", "r²SCAN single point, 9 runs (spin-polarised): from 45 s (28 atoms, 72 k-points, light settings) to 33 min (56 atoms, 50 k-points, light settings) on 16 vCPUs, summing to 55 min.", "r²SCAN single point (56 atoms, 144 k-points, spin-polarised, light settings): 69 min on 32 vCPUs (AMD EPYC).", "r²SCAN relaxation, 2 runs (spin-polarised): 3.6 min (14 atoms, 200 k-points, 7 steps) and 3.9 min (28 atoms, 98 k-points, 5 steps) on 16 vCPUs.", "r²SCAN relaxation (56 atoms, 50 k-points, spin-polarised, 8 steps): 3.2 h on 32 vCPUs (Intel Xeon).", "r²SCAN single point, with its SCF unconverged (56 atoms, 144 k-points, spin-polarised, light settings): 17 min on 16 vCPUs (AMD EPYC).", "r²SCAN relaxation, with its SCF unconverged (56 atoms, 50 k-points, spin-polarised): 17 min on 16 vCPUs (Intel Xeon).", "r²SCAN single point with band energies, 2 runs (14 atoms, 484 k-points, spin-polarised): 59 s (bands at 119 k-points) and 2.7 min (bands at 35 k-points) on 16 vCPUs.", "r²SCAN single point with density of states (14 atoms, 144 k-points, 1,152-point k-mesh for the density of states, spin-polarised): 94 s on 16 vCPUs (Intel Xeon).", "r²SCAN+SOC single point with density of states (14 atoms, 144 k-points, 1,152-point k-mesh for the density of states): 5.8 min on 16 vCPUs (Intel Xeon).", "Together these used 170 vCPU-hours."]}}